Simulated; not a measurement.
{"material": "amorphous Ca₀.₈Zr₀.₂O₁.₂ on GaN", "family": "amorphous insulators on GaN and silicon carbide", "design": {"channel": "GaN", "host": "Ca", "guest": "Zr", "share": 0.2, "nitrogen": 0}, "what": "one cell of amorphous Ca₀.₈Zr₀.₂O₁.₂", "formula": "Ca40Zr10O60", "method": "Quenched from the melt with the learned potential PET-MAD, which also gave the vibrations, and relaxed with its cell in r²SCAN (our DFT code). The gap with vibrations is from one snapshot, so its difference from the gap at rest is noisy. A gap is at Γ. It passes over one filled level for every 20 anions, and up to as many empty ones that are spread over fewer than ten atoms. The optical permittivity is from r²SCAN in VASP.", "check_against_measurements": {"summary": "Barriers for holes were compared with 18 photoemission values from three groups, mostly of simple oxides on GaN. A change of insulator within one group's values was 0.63 eV off, against 1.03 eV for predicting no change, but among the metal oxides alone it was hardly better than predicting no change. Barriers for electrons failed the same check (1.6 eV off, no better than no change), and oxynitrides, the interface's own dipole and the other properties are unchecked.", "properties": {"barrier for holes": {"bar": "missed, with an error in a change of 0.63 eV, where 0.5 was allowed and predicting no change gives 1.03", "least_change_taken_as_resolved": "0.65 eV"}}, "failed": {"barrier for electrons": "an error in a change of 1.63 eV, against a bar of 0.50 and 1.60 for predicting no change"}}, "known_limit": "Against 12 measured cases on GaN and SiC, ten of this method's conduction edges were within about 0.8 eV, as often high as low. MgO's was about 3 eV too low, and that of an oxide of Al and Ti 1.5 eV too high. So a change in the barrier for electrons between insulators was no better than predicting none.", "caveats": ["By our own rule, a cell is partly crystallised if its cations' strongest Bragg peak is over half a perfect crystal's. Glassy ones have 0.15 to 0.4 of it, and some lie between.", "The hybrid's gaps of these glasses can miss those of real films by about 2 eV either way. Silica's is 9.9 eV against a measured 8.9 (Afanas'ev and Stesmans, 2000), and MgO's barriers on GaN are 2.3 eV for holes and 0.1 for electrons, against a measured 1.2 and 2.8 (Supardan and colleagues, 2019)."], "quench_ps": 13.8, "partly_crystallised": false, "density_g_cm3": 3.328, "optical_permittivity_zz": 3.388, "gap_ev": {"r2scan": 3.407, "hse06": 4.363, "dielectric_dependent_pbe0": 5.483, "dielectric_dependent_pbe0_with_vibrations": 5.027}, "cations": {"Ca": {"anions_around": 5.3, "median_bond_angstrom": 2.352}, "Zr": {"anions_around": 5.5, "median_bond_angstrom": 2.08}}, "largest_force_left_ev_angstrom": 0.211, "structure_from_learned_potential": {"lattice_angstrom": [[12.209, 0.0, 0.0], [0.0, 12.209, 0.0], [0.0, 0.0, 12.209]], "sites_fractional": [["O", 0.381, 0.3936, 0.9674], ["Ca", 0.3906, 0.0162, 0.2339], ["O", 0.5384, 0.5394, 0.8122], ["O", 0.2261, 0.1031, 0.2668], ["O", 0.2735, 0.2244, 0.4682], ["Ca", 0.8691, 0.3365, 0.7104], ["Ca", 0.636, 0.9948, 0.1071], ["Ca", 0.7944, 0.6692, 0.3594], ["Ca", 0.1908, 0.0254, 0.9556], ["O", 0.6775, 0.1341, 0.2184], ["Ca", 0.0894, 0.1659, 0.1547], ["O", 0.6223, 0.2775, 0.4561], ["O", 0.571, 0.5726, 0.0627], ["O", 0.8014, 0.4367, 0.0305], ["O", 0.1328, 0.4237, 0.9176], ["Zr", 0.4719, 0.5462, 0.39], ["Ca", 0.0653, 0.8658, 0.5165], ["O", 0.4001, 0.8498, 0.2934], ["Zr", 0.9389, 0.1229, 0.5371], ["O", 0.2836, 0.9032, 0.8656], ["Ca", 0.7012, 0.5039, 0.1846], ["Ca", 0.9753, 0.8502, 0.7572], ["Ca", 0.5443, 0.8334, 0.4196], ["O", 0.6032, 0.8199, 0.0212], ["O", 0.8866, 0.7274, 0.6319], ["O", 0.0205, 0.9818, 0.8798], ["Zr", 0.5911, 0.259, 0.2817], ["Ca", 0.9715, 0.3505, 0.9946], ["O", 0.1029, 0.1968, 0.9727], ["O", 0.3173, 0.0891, 0.6765], ["Ca", 0.4821, 0.2105, 0.0003], ["Ca", 0.7354, 0.6318, 0.7018], ["O", 0.116, 0.4907, 0.5901], ["O", 0.8555, 0.9359, 0.1744], ["O", 0.0167, 0.0202, 0.4009], ["Ca", 0.7649, 0.9933, 0.3274], ["O", 0.5289, 0.145, 0.6129], ["Ca", 0.3177, 0.2684, 0.2919], ["O", 0.8673, 0.2543, 0.8734], ["O", 0.4023, 0.7177, 0.9844], ["Ca", 0.4533, 0.9147, 0.9303], ["O", 0.1312, 0.7948, 0.6804], ["O", 0.8699, 0.5082, 0.4167], ["O", 0.7857, 0.1758, 0.6495], ["Ca", 0.7143, 0.1382, 0.8304], ["Ca", 0.7772, 0.2563, 0.1105], ["Ca", 0.7043, 0.4473, 0.469], ["Ca", 0.3951, 0.0497, 0.5111], ["O", 0.5314, 0.0529, 0.8264], ["O", 0.1137, 0.7165, 0.428], ["O", 0.3963, 0.3264, 0.6959], ["Ca", 0.484, 0.7437, 0.163], ["O", 0.7322, 0.3515, 0.282], ["Ca", 0.2166, 0.6432, 0.5932], ["Ca", 0.0057, 0.1501, 0.8221], ["O", 0.7466, 0.4562, 0.6561], ["O", 0.4644, 0.1535, 0.3396], ["Zr", 0.9255, 0.9568, 0.0185], ["Zr", 0.7942, 0.8519, 0.5672], ["O", 0.7255, 0.6571, 0.8863], ["O", 0.3239, 0.1812, 0.9009], ["Zr", 0.6769, 0.145, 0.5339], ["Zr", 0.2336, 0.3123, 0.9758], ["Ca", 0.9898, 0.5969, 0.5183], ["Ca", 0.9993, 0.8911, 0.2712], ["O", 0.3887, 0.6037, 0.2522], ["O", 0.8645, 0.8381, 0.411], ["O", 0.8891, 0.8053, 0.9729], ["O", 0.5209, 0.4743, 0.5361], ["O", 0.3825, 0.6547, 0.4796], ["Ca", 0.4754, 0.6944, 0.6429], ["O", 0.2345, 0.3094, 0.1375], ["Ca", 0.6331, 0.4274, 0.9496], ["Ca", 0.8582, 0.6124, 0.0013], ["O", 0.4632, 0.0394, 0.0726], ["O", 0.6644, 0.7459, 0.5557], ["Ca", 0.28, 0.7274, 0.3461], ["O", 0.8214, 0.6419, 0.1797], ["O", 0.638, 0.8665, 0.26], ["O", 0.9389, 0.9737, 0.6074], ["Zr", 0.422, 0.17, 0.7605], ["Ca", 0.5783, 0.3957, 0.7018], ["O", 0.2201, 0.9775, 0.4966], ["O", 0.0457, 0.2282, 0.443], ["Ca", 0.4436, 0.3023, 0.5121], ["O", 0.455, 0.3888, 0.3226], ["Ca", 0.2549, 0.7294, 0.8736], ["O", 0.3269, 0.6418, 0.7368], ["O", 0.4394, 0.8801, 0.5778], ["O", 0.5703, 0.3248, 0.1228], ["O", 0.8171, 0.1533, 0.4317], ["O", 0.5488, 0.7898, 0.7977], ["Ca", 0.7477, 0.7927, 0.1361], ["Ca", 0.4263, 0.4671, 0.129], ["Ca", 0.9097, 0.3303, 0.3378], ["Ca", 0.1514, 0.3179, 0.5817], ["O", 0.067, 0.9804, 0.1088], ["Ca", 0.7235, 0.8489, 0.8811], ["O", 0.7765, 0.0255, 0.9722], ["Zr", 0.5499, 0.6709, 0.9206], ["O", 0.6714, 0.9802, 0.4996], ["O", 0.9462, 0.2721, 0.1663], ["Zr", 0.1629, 0.1037, 0.4137], ["Ca", 0.3568, 0.4756, 0.8029], ["Ca", 0.5735, 0.9389, 0.6831], ["O", 0.6226, 0.5893, 0.3463], ["O", 0.5874, 0.2751, 0.8519], ["Ca", 0.2764, 0.9107, 0.6795], ["O", 0.7564, 0.913, 0.7183], ["O", 0.0089, 0.2213, 0.6551]]}, "structure_after_r2scan": {"lattice_angstrom": [[12.379, 0.01, 0.279], [0.01, 11.603, -0.251], [0.279, -0.251, 12.085]], "sites_fractional": [["O", 0.4206, 0.3611, 0.972], ["Ca", 0.2672, 0.9724, 0.2264], ["O", 0.5759, 0.5307, 0.8259], ["O", 0.1821, 0.1393, 0.2467], ["O", 0.2565, 0.2678, 0.4425], ["Ca", 0.9329, 0.3832, 0.6526], ["Ca", 0.5283, 0.9994, 0.2251], ["Ca", 0.7734, 0.6838, 0.3376], ["Ca", 0.2156, 0.0315, 0.9782], ["O", 0.6681, 0.1132, 0.3093], ["Ca", 0.077, 0.2673, 0.1702], ["O", 0.6038, 0.2939, 0.4765], ["O", 0.5868, 0.5585, 0.0825], ["O", 0.8077, 0.4509, 0.9794], ["O", 0.227, 0.4817, 0.8994], ["Zr", 0.4431, 0.5396, 0.394], ["Ca", 0.0867, 0.8985, 0.5179], ["O", 0.4181, 0.8778, 0.3168], ["Zr", 0.914, 0.1167, 0.5557], ["O", 0.2706, 0.8687, 0.8982], ["Ca", 0.7462, 0.4878, 0.1553], ["Ca", 0.9998, 0.8485, 0.7691], ["Ca", 0.5693, 0.8167, 0.4415], ["O", 0.5817, 0.8368, 0.053], ["O", 0.8846, 0.7269, 0.6696], ["O", 0.0522, 0.0146, 0.8867], ["Zr", 0.5849, 0.2677, 0.2898], ["Ca", 0.9216, 0.3063, 0.964], ["O", 0.0983, 0.2622, 0.9796], ["O", 0.2827, 0.0563, 0.6581], ["Ca", 0.4929, 0.1762, 0.979], ["Ca", 0.7395, 0.6192, 0.7341], ["O", 0.0601, 0.5025, 0.5809], ["O", 0.8788, 0.9539, 0.1768], ["O", 0.9962, 0.0364, 0.4187], ["Ca", 0.7949, 0.9731, 0.3465], ["O", 0.5095, 0.1087, 0.5949], ["Ca", 0.33, 0.2468, 0.2546], ["O", 0.9317, 0.244, 0.7847], ["O", 0.4098, 0.6684, 0.0051], ["Ca", 0.4349, 0.8924, 0.957], ["O", 0.1394, 0.7915, 0.6563], ["O", 0.8529, 0.5306, 0.4062], ["O", 0.7537, 0.1739, 0.6306], ["Ca", 0.7828, 0.1248, 0.8066], ["Ca", 0.7739, 0.1344, 0.1368], ["Ca", 0.684, 0.4815, 0.4801], ["Ca", 0.3795, 0.0131, 0.4793], ["O", 0.4737, 0.0361, 0.8309], ["O", 0.1007, 0.7546, 0.3858], ["O", 0.4253, 0.3094, 0.7029], ["Ca", 0.5198, 0.7286, 0.2054], ["O", 0.6991, 0.385, 0.2992], ["Ca", 0.1996, 0.6094, 0.6373], ["Ca", 0.0969, 0.1654, 0.7815], ["O", 0.7626, 0.4508, 0.6466], ["O", 0.4558, 0.1495, 0.3437], ["Zr", 0.9705, 0.9521, 0.0202], ["Zr", 0.7967, 0.8464, 0.597], ["O", 0.7343, 0.7019, 0.9208], ["O", 0.283, 0.1867, 0.8706], ["Zr", 0.6621, 0.1369, 0.4996], ["Zr", 0.247, 0.3373, 0.9725], ["Ca", 0.9686, 0.6441, 0.4972], ["Ca", 0.0167, 0.8776, 0.2787], ["O", 0.3785, 0.6255, 0.2661], ["O", 0.8692, 0.8162, 0.4376], ["O", 0.956, 0.7989, 0.9518], ["O", 0.4971, 0.5004, 0.545], ["O", 0.2916, 0.5723, 0.4706], ["Ca", 0.4931, 0.6704, 0.6614], ["O", 0.2458, 0.368, 0.1372], ["Ca", 0.6292, 0.3937, 0.9629], ["Ca", 0.8809, 0.6258, 0.984], ["O", 0.3861, 0.0424, 0.092], ["O", 0.6689, 0.7327, 0.5926], ["Ca", 0.2792, 0.7448, 0.3832], ["O", 0.8285, 0.6581, 0.1605], ["O", 0.6658, 0.8461, 0.2771], ["O", 0.9363, 0.9686, 0.6331], ["Zr", 0.3919, 0.1441, 0.7377], ["Ca", 0.6281, 0.3315, 0.6993], ["O", 0.2139, 0.9945, 0.4151], ["O", 0.0505, 0.3018, 0.3536], ["Ca", 0.4243, 0.3004, 0.5162], ["O", 0.4517, 0.3882, 0.306], ["Ca", 0.2571, 0.6809, 0.9188], ["O", 0.3329, 0.646, 0.7491], ["O", 0.4341, 0.8391, 0.576], ["O", 0.6025, 0.2345, 0.1225], ["O", 0.8227, 0.1677, 0.4312], ["O", 0.5457, 0.7861, 0.822], ["Ca", 0.754, 0.8201, 0.1159], ["Ca", 0.4021, 0.502, 0.1172], ["Ca", 0.8723, 0.3353, 0.3392], ["Ca", 0.1573, 0.4327, 0.4351], ["O", 0.1051, 0.9395, 0.1156], ["Ca", 0.697, 0.8864, 0.8968], ["O", 0.8148, 0.0236, 0.9766], ["Zr", 0.5684, 0.6643, 0.9453], ["O", 0.6845, 0.959, 0.5077], ["O", 0.8936, 0.274, 0.1504], ["Zr", 0.1321, 0.1573, 0.4091], ["Ca", 0.399, 0.47, 0.8087], ["Ca", 0.5631, 0.9359, 0.6839], ["O", 0.5826, 0.6308, 0.3663], ["O", 0.6384, 0.2367, 0.8583], ["Ca", 0.2949, 0.8612, 0.7146], ["O", 0.7356, 0.9408, 0.7334], ["O", 0.0442, 0.2101, 0.5735]]}, "run_times": ["r²SCAN and HSE06 on the channel's crystal in our DFT code (4 atoms): 11 s on 16 vCPUs (Intel Xeon).", "melt, quench and vibrations of the glass with PET-MAD, 6 runs (110 atoms): 1,122 to 1,325 s each on 4 vCPUs (Intel Xeon).", "r²SCAN relaxation of the glass in our DFT code, 6 runs (110 atoms): 124 to 864 s each on 16 vCPUs (AMD EPYC, Intel Xeon).", "levels of the glass in our DFT code, once with HSE06 and twice with dielectric-dependent PBE0, 6 runs (110 atoms): 253 to 514 s each on 16 vCPUs (AMD EPYC, Intel Xeon).", "melt and quench of the insulator on the channel with PET-MAD, 10 runs (287 atoms): 592 to 1,613 s each on 16 vCPUs (AMD EPYC, Intel Xeon).", "r²SCAN relaxation of the stack in our DFT code, 10 runs (377 atoms): 356 to 778 s each on 16 vCPUs (AMD EPYC, Intel Xeon)."]}